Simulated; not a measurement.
{"material": "amorphous Si₉₂B₈ oxide", "family": "silicate glasses and oxynitrides", "design": {"base": "Si", "second": "B", "second_percent": 8, "third": null, "third_percent": 0, "fourth": null, "fourth_percent": 0, "nitrogen": 0}, "nominal_atomic_percent": {"B": 2.7, "O": 66.22, "Si": 31.08}, "method": "One cell of this glass, which learned potentials quenched from the melt and DFT then relaxed. One cell's values scatter about the glass's. Springs kept the hot anions from pairing. So fast a quench leaves more disorder than a real glass has, and the composition may really crystallise or unmix. VASP then calculated the cells in r²SCAN+rVV10 at one k-point, without spin. A cell counts as relaxed if no force is over 0.15 eV/Å. A learned potential proposes how the ions follow a strain or a field, and directions in which it slides are pinned. That can leave one cell's modulus a fifth too high. The moduli are Voigt's averages, an upper bound. Neighbours are counted within 1.32 times the cation's usual distance to its three nearest anions, and their means are over the cations. The mean bond length averages each kind of bond's median. The formation energy is from the elements' crystals and molecules, whose runs had their own cutoff and k-meshes, with no correction. The electrons' responses are plain r²SCAN's. The spectrum is of independent electrons on a finer mesh, with the empty bands raised by HSE06's shift. Tauc's line is fitted where α is 30,000 to 200,000 per cm, and no gap is given where it ends well below the cells' lowest transitions. The index is at 633 nm, from ε∞ in a finite field, with that spectrum's dispersion.", "check_against_measurements": {"summary": "Against measurements on dense films and bulk glasses of oxides and oxynitrides, this method's mean error, and its root-mean-square error in a change, were: density 1% low and 5% (45 cases); Young's modulus 18% low and 21% (29 cases); index 1% high and 3% (34 cases); dielectric constant κ 3% low and 37% (76 cases); Tauc gap 13% low and 23% (31 cases, and 1 with no value). Over amorphous materials of all sorts, they were 1% high and 2% for 50 bond lengths, and 1% high and 13% for 53 coordination numbers. No formation energy or thermal conductivity was compared.", "properties": {"density": {"bar": "met", "least_change_taken_as_resolved": "12%"}, "Young's modulus": {"bar": "missed, with an error in a change of 21% (23% among films), against a bar of 11% and 64% for predicting no change", "least_change_taken_as_resolved": "26%"}, "refractive index": {"bar": "missed, with an error in a change of 4.1% among films, against a bar of 3.5% and 19% for predicting no change", "least_change_taken_as_resolved": "7%"}, "dielectric constant κ": {"bar": "missed, with an error in a change of 37% (45% among films), against a bar of 15% and 90% for predicting no change", "least_change_taken_as_resolved": "57%"}, "Tauc gap": {"bar": "missed, with an error in a change of 23%, against a bar of 9% and 39% for predicting no change", "least_change_taken_as_resolved": "26%"}, "mean bond length": {"bar": "missed, with an error in a change of 2.7% among films, against a bar of 2% and 22% for predicting no change", "least_change_taken_as_resolved": "4%"}, "mean coordination number": {"bar": "missed, with an error in a change of 13% (15% among films), against a bar of 10% and 69% for predicting no change", "least_change_taken_as_resolved": "17%"}}}, "atoms_in_the_cell": {"B": 2, "O": 67, "Si": 32}, "density_g_per_cm3": 2.325, "youngs_modulus_gpa": 73.581, "mean_coordination": 3.941, "mean_bond_length_angstrom": 1.61, "formation_energy_ev_per_atom": -2.978, "bulk_modulus_gpa": 46.598, "shear_modulus_gpa": 29.746, "failures": [], "structure_from_the_learned_potential": {"cubic_cell_side_angstrom": 11.257, "positions_angstrom": {"B": [[2.441, 9.892, 3.726], [11.081, 2.895, 4.916]], "O": [[2.918, 1.73, 3.309], [5.058, 3.122, 7.927], [2.667, 0.288, 1.015], [10.034, 2.659, 5.765], [2.155, 10.818, 7.673], [7.337, 5.837, 8.827], [5.017, 8.53, 4.277], [5.099, 7.394, 8.729], [3.163, 9.016, 0.227], [1.052, 2.325, 5.157], [7.443, 1.243, 3.585], [1.94, 4.074, 0.525], [11.196, 10.069, 8.619], [10.869, 3.707, 3.85], [10.07, 10.251, 6.308], [9.39, 1.353, 1.626], [0.588, 8.477, 11.187], [3.315, 6.543, 3.659], [8.187, 7.847, 2.011], [4.8, 9.213, 6.75], [2.98, 1.934, 8.986], [0.188, 4.92, 10.125], [2.543, 6.528, 10.875], [8.676, 3.567, 7.896], [1.257, 5.979, 7.997], [7.294, 6.8, 4.201], [2.995, 10.05, 4.969], [0.019, 3.604, 7.865], [7.259, 8.433, 9.614], [0.642, 1.602, 2.033], [6.273, 1.919, 5.869], [2.888, 8.94, 2.856], [0.796, 5.854, 2.95], [4.299, 5.146, 1.091], [1.328, 6.209, 5.409], [10.072, 1.199, 7.946], [1.14, 8.422, 6.835], [5.301, 1.899, 10.286], [9.908, 5.855, 8.279], [3.366, 6.98, 6.815], [3.611, 10.852, 9.785], [7.131, 11.059, 10.298], [1.51, 10.77, 3.28], [6.036, 6.526, 10.955], [2.539, 4.199, 4.119], [7.929, 10.465, 2.013], [5.366, 11.068, 4.702], [6.883, 1.471, 1.045], [2.113, 8.55, 9.144], [5.009, 7.515, 1.902], [10.351, 9.32, 1.855], [8.611, 10.327, 8.408], [8.108, 8.333, 6.228], [8.204, 5.657, 6.346], [4.514, 0.628, 7.397], [5.095, 10.907, 0.587], [9.095, 9.308, 4.065], [11.094, 2.438, 11.007], [11.138, 11.126, 0.153], [6.843, 5.581, 1.962], [9.301, 9.419, 10.764], [3.665, 2.48, 5.729], [3.838, 4.244, 9.98], [5.914, 6.837, 6.362], [10.662, 4.403, 1.304], [9.338, 5.699, 3.056], [7.714, 10.923, 5.677]], "Si": [[3.132, 5.031, 11.227], [0.045, 5.081, 8.542], [6.081, 0.724, 11.122], [4.784, 7.629, 7.171], [7.942, 6.444, 2.787], [6.472, 7.036, 9.514], [1.336, 9.47, 8.059], [8.481, 5.201, 7.868], [10.821, 1.289, 0.868], [10.702, 9.565, 0.3], [1.974, 0.785, 2.392], [7.928, 0.831, 2.091], [10.01, 10.843, 7.819], [5.552, 6.173, 1.174], [8.74, 9.682, 5.578], [3.595, 10.566, 0.118], [8.048, 9.811, 9.82], [2.097, 8.086, 10.697], [6.723, 0.677, 4.924], [2.547, 2.669, 4.586], [4.889, 2.065, 6.698], [0.368, 3.934, 0.111], [7.401, 6.935, 5.779], [4.575, 9.766, 5.237], [1.764, 6.918, 6.785], [9.995, 2.717, 7.386], [4.311, 2.832, 9.355], [10.723, 4.926, 2.816], [2.002, 5.704, 4.027], [4.072, 7.861, 3.153], [8.871, 9.232, 2.48], [3.283, 0.414, 8.446]]}}, "structure_relaxed_by_dft": {"cubic_cell_side_angstrom": 11.247, "positions_angstrom": {"B": [[2.444, 9.897, 3.733], [11.074, 2.89, 4.907]], "O": [[2.927, 1.731, 3.3], [5.055, 3.135, 7.925], [2.664, 0.286, 1.012], [10.028, 2.649, 5.76], [2.164, 10.806, 7.652], [7.326, 5.834, 8.816], [5.019, 8.529, 4.288], [5.075, 7.371, 8.732], [3.161, 9.003, 0.224], [1.06, 2.325, 5.146], [7.453, 1.235, 3.589], [1.933, 4.061, 0.536], [11.194, 10.062, 8.614], [10.857, 3.704, 3.843], [10.065, 10.241, 6.299], [9.385, 1.347, 1.615], [0.582, 8.458, 11.168], [3.309, 6.555, 3.651], [8.166, 7.836, 2.002], [4.807, 9.212, 6.763], [2.967, 1.939, 8.969], [0.197, 4.916, 10.115], [2.537, 6.518, 10.871], [8.67, 3.56, 7.896], [1.259, 5.979, 7.985], [7.284, 6.798, 4.198], [2.992, 10.042, 4.982], [0.023, 3.604, 7.851], [7.235, 8.428, 9.603], [0.645, 1.61, 2.025], [6.282, 1.929, 5.871], [2.91, 8.959, 2.851], [0.801, 5.845, 2.928], [4.289, 5.139, 1.105], [1.32, 6.199, 5.394], [10.069, 1.197, 7.943], [1.13, 8.416, 6.817], [5.284, 1.898, 10.28], [9.898, 5.849, 8.276], [3.358, 6.99, 6.787], [3.603, 10.846, 9.776], [7.123, 11.058, 10.285], [1.506, 10.773, 3.287], [6.035, 6.506, 10.953], [2.55, 4.201, 4.11], [7.917, 10.455, 1.998], [5.359, 11.07, 4.704], [6.871, 1.479, 1.05], [2.115, 8.54, 9.129], [5.022, 7.509, 1.905], [10.337, 9.302, 1.856], [8.606, 10.317, 8.398], [8.101, 8.321, 6.236], [8.201, 5.644, 6.336], [4.523, 0.636, 7.399], [5.094, 10.892, 0.59], [9.067, 9.296, 4.062], [11.086, 2.427, 10.982], [11.136, 11.105, 0.158], [6.836, 5.557, 1.974], [9.285, 9.411, 10.753], [3.669, 2.481, 5.725], [3.824, 4.243, 9.976], [5.908, 6.829, 6.365], [10.64, 4.389, 1.297], [9.338, 5.708, 3.056], [7.702, 10.911, 5.69]], "Si": [[3.123, 5.024, 11.228], [0.049, 5.08, 8.532], [6.073, 0.728, 11.115], [4.776, 7.622, 7.171], [7.934, 6.435, 2.787], [6.456, 7.026, 9.512], [1.34, 9.461, 8.042], [8.471, 5.194, 7.862], [10.816, 1.283, 0.861], [10.688, 9.546, 0.298], [1.974, 0.789, 2.388], [7.923, 0.832, 2.087], [10.006, 10.831, 7.813], [5.55, 6.157, 1.182], [8.729, 9.67, 5.58], [3.593, 10.554, 0.118], [8.032, 9.802, 9.807], [2.095, 8.075, 10.682], [6.724, 0.682, 4.929], [2.557, 2.67, 4.578], [4.894, 2.075, 6.695], [0.364, 3.923, 0.108], [7.394, 6.924, 5.777], [4.576, 9.766, 5.25], [1.757, 6.913, 6.767], [9.988, 2.712, 7.38], [4.3, 2.835, 9.348], [10.713, 4.919, 2.807], [2.002, 5.702, 4.012], [4.082, 7.866, 3.152], [8.853, 9.221, 2.476], [3.28, 0.418, 8.435]]}}, "run_times": ["melt and quench on the learned potential PET-MAD-S 1.6 (with VASP's single points, to correct its pressure), 4 runs (98 to 100 atoms): 3,069 to 5,239 s each on 4 vCPUs (AMD EPYC, Intel Xeon).", "r²SCAN+rVV10 relaxation in VASP, 6 runs (98 to 101 atoms): 222 to 827 s each on 16 vCPUs (AMD EPYC, Intel Xeon).", "r²SCAN response to a field in VASP, 3 runs (98 to 101 atoms): 1,508 to 1,737 s each on 16 vCPUs (AMD EPYC).", "r²SCAN response to a field in VASP (again, by damped steps, as the Born charges had missed their sum rule), 2 runs (98 to 100 atoms): 2,055 to 2,941 s each on 16 vCPUs (AMD EPYC).", "r²SCAN+rVV10 force constants in VASP, 3 runs (98 to 101 atoms): 495 to 812 s each on 16 vCPUs (AMD EPYC, Intel Xeon).", "r²SCAN+rVV10 elastic constants in VASP, 5 runs (98 to 101 atoms): 602 to 1,270 s each on 16 vCPUs (AMD EPYC, Intel Xeon).", "HSE06 levels in VASP, 3 runs (98 to 101 atoms): 121 to 151 s each on 16 vCPUs (Intel Xeon).", "r²SCAN optical spectrum in VASP, 3 runs (98 to 101 atoms): 344 to 772 s each on 16 vCPUs (AMD EPYC, Intel Xeon).", "melt and quench on the learned potential PET-MAD-S 1.6, 2 runs (101 atoms): 8,902 to 8,939 s each on 4 vCPUs (AMD EPYC)."]}